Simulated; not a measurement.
{"fragment": "Al(N(CH3)2)3", "formula": "AlC6H18N3", "face": "η₂-CuAl(001)", "about": "Part of a network of reactions for the thermal atomic layer deposition of CuAl on itself. The slab was cut from the crystal at rev-vdW-DF2's lattice (a = 12.064, b = 4.085, c = 6.914 Å), and is 11.3 Å thick, with its lowest 70% of atoms held and Al and Cu outermost. That cell is monoclinic, with β = 124.9°. In rev-vdW-DF2 it had the lowest surface energy of 43 endings of 6 low-index faces that aren't polar, each in its smallest cell, at chemical potentials midway between those of the film's equilibria with its two neighbouring solids. In rev-vdW-DF2's tests of this slab with Cl, CO and an adatom, a finer k-mesh than the energies' moved an energy of adsorption by up to 0.02 eV (1.6%), a wider cell (where the site was the same) by 0.01 eV (1.1%), and more held layers by 0.05 eV (3.6%), where the percentages are of those energies' mean size. The film is taken to be this form of the crystal, though it may grow in another, or be amorphous.", "method": "Plane-wave PAW DFT. rev-vdW-DF2 made the structures and vibrations, from starts that learned potentials proposed, and r²SCAN+rVV10, optB88-vdW and RPBE are single points on those structures. optB88-vdW is close kin to rev-vdW-DF2, so their agreement shows little, and RPBE has no dispersion, so it binds large fragments too weakly. A star marks what is adsorbed. Each fragment is alone in its cell on a clean face, where a film that grows is crowded and rough. Energies are electronic, with no zero-point energy unless they say so. The slab is Al72Cu66, with its lowest 96 atoms held, in a cell of 1.48 nm² by 30 Å, with a dipole correction. Its k-mesh is 2×2 shifted for structures and 3×3 shifted for energies, which are extrapolated from a Gaussian smearing of 0.2 eV. Each energy had a search for lower electronic states. rev-vdW-DF2's also tested for a magnet, and the other methods have spin only where it found one. Free molecules and solids were relaxed in rev-vdW-DF2 too, in cells and meshes of their own, and each method has one cutoff for them and the slab. Atoms count as bonded within 1.22 times the sum of their covalent radii plus 0.1 Å, and hollows of different stacking aren't told apart. Wavenumbers are with the slab held still, so by the reduced mass the stretch of a bond to one of its atoms is too low, by up to about half where that atom is much the lighter.", "search": "The learned potential PET-MAD relaxed 112 starts, which were made by bringing the free molecule down onto the face, and as that could put its centre on the slab, 72 more that were docked. It then tried 96 changes to the lowest. Another learned potential relaxed 144 more starts. DFT relaxed 4 of the proposed structures.", "known_errors": ["Against 9 binding energies of H, O and small molecules on Ru, Rh and Ir, derived from measurements, the mean absolute error was 0.33 eV (29% of the mean size) in rev-vdW-DF2, 0.49 (43%) in r²SCAN+rVV10, 0.33 (29%) in optB88-vdW and 0.29 (25%) in RPBE. In rev-vdW-DF2, all of them were too strong. RPBE's error is mostly that of NH₃ and two alkanes, which it binds too weakly or not at all. In rev-vdW-DF2, 7 differences between them of over 0.2 eV (0.61 on average) were 25% off, and 100% had the right sign. So rev-vdW-DF2 missed our pass mark (0.2 eV and 25%, with differences under 50% off and 85% right in sign). Trends between faces are barely tested. No measured case had a halogen, a precursor or a large ligand, or was on Mo or a compound.", "In all 26 whole reactions that were checked against tabulated enthalpies (of metal halides, carbonyls and RuO₄), all four methods put the way from the gaseous precursor to the film too far uphill, by a mean 1.6 to 1.9 eV a molecule (47% to 57% of the mean size). Their spread doesn't show this error, and how it's shared among the steps is unknown.", "A random 75 early fragments were searched again, about three times as hard and from another seed. In rev-vdW-DF2 that found a state over 0.1 eV lower (3% of a mean formation energy) in 6 of them, by at most 0.8 eV. The larger ones among them had had about 50 to 65 starts on PET-MAD, where later ones have 112."], "adsorption_energy_eV": {"reaction": "Al(N(CH3)2)3(g) → Al(N(CH3)2)3*", "rev-vdW-DF2": -3.02, "r²SCAN+rVV10": -3.28, "optB88-vdW": -3.15, "RPBE": -1.33, "range": "1.95 eV, 72% of their mean size (0.26 eV without RPBE)", "signs": "agree"}, "formation_energy_eV": {"reaction": "Al(solid) + 6 CH4(g) + 3 NH3(g) → Al(N(CH3)2)3* + 7.5 H2(g)", "rev-vdW-DF2": 1.95, "r²SCAN+rVV10": 2.44, "optB88-vdW": 1.48, "RPBE": 5.12, "range": "3.64 eV, 132% of their mean size (0.96 eV without RPBE)", "signs": "agree"}, "desorption": {"about": "Whole, by detailed balance with an ideal gas, assuming that every collision sticks with no barrier, on 15 sites a nm². It may react sooner. The adsorbate's atoms vibrate harmonically on a rigid slab, with imaginary modes and those under 50 cm⁻¹ raised to that, which understates the entropy of what is loosely bound.", "°C": [200, 300, 400], "rev-vdW-DF2_zero_point_change_on_adsorbing_eV": 0.04, "free_energy_of_adsorption_at_10_Pa_eV": {"rev-vdW-DF2": [-1.52, -1.22, -0.92], "r²SCAN+rVV10": [-1.79, -1.48, -1.18], "optB88-vdW": [-1.65, -1.35, -1.05], "RPBE": [0.17, 0.47, 0.77]}, "log10_rate_constant_per_s": {"rev-vdW-DF2": [-12.4, -6.9, -3.1], "r²SCAN+rVV10": [-15.2, -9.3, -5.1], "optB88-vdW": [-13.8, -8.1, -4.1], "RPBE": [5.6, 7.9, 9.5], "range": [20.8, 17.2, 14.6], "range_without_RPBE": [2.8, 2.4, 2.0]}}, "in_rev-vdW-DF2": {"bonded": "Al to 2 Al and 1 Cu; N to 1 Al (×2)", "bonds_to_the_slab_Å": {"Al1–Cu(s)": [2.42], "Al1–Al(s)": [2.8, 2.84], "N6–Al(s)": [2.01], "N24–Al(s)": [2.01]}, "own_bonds_Å": {"Al1–N6": 2.01, "C2–N6": 1.48, "N6–C7": 1.48, "Al1–N15": 1.81, "C11–N15": 1.45, "N15–C16": 1.45, "Al1–N24": 2.0, "C20–N24": 1.48, "N24–C25": 1.48}, "bader_charge_e": -0.39, "bader_charges_e": {"Al1": 2.24, "C2": 0.28, "N6": -1.49, "C7": 0.3, "C11": 0.36, "N15": -1.39, "C16": 0.36, "C20": 0.28, "N24": -1.49, "C25": 0.3}, "work_function_eV": {"clean": 4.1, "with_it": 3.6}, "d_band_centre_of_the_bonded_atoms_when_clean_eV": -3.42, "largest_move_of_a_slab_atom_Å": 0.38, "wavenumbers_cm-1": "46 58 63 72 90 101 135 159 163 187 189 201 205 228 234 241 243 260 272 279 282 297 348 358 370 440 467 480 498 623 882 885 970 1014 1016 1055 1073 1077 1078 1090 1095 1122 1135 1137 1161 1200 1202 1253 1377 1381 1392 1402 1407 1411 1415 1418 1420 1425 1429 1432 1433 1443 1446 1451 1453 1469 2815 2821 2842 2853 2885 2889 2892 2893 2937 2944 2956 2958 2959 2962 2973 2978 2998 3020", "poses_and_their_eV_above_it_on_the_structures_mesh": [["Al to 2 Al and 1 Cu; N to 1 Al (×2)", 0.0], ["Al to 3 Al and 1 Cu; N to 1 Al (×3)", 0.18], ["Al to 2 Al and 1 Cu; N to 1 Al (×2)", 0.23]], "structure_Å": "Al1 0.00 0.00 2.24; C2 2.53 1.09 2.71; H3 2.80 0.14 2.21; H4 3.33 1.83 2.51; H5 2.47 0.90 3.79; N6 1.23 1.59 2.19; C7 0.90 2.83 2.91; H8 0.76 2.65 3.99; H9 -0.01 3.29 2.49; H10 1.72 3.57 2.79; C11 1.15 -2.18 3.80; H12 0.63 -3.00 4.34; H13 2.11 -2.00 4.32; H14 1.38 -2.55 2.79; N15 0.33 -0.99 3.73; C16 -0.03 -0.50 5.04; H17 0.86 -0.26 5.66; H18 -0.62 -1.25 5.62; H19 -0.63 0.42 4.98; C20 -2.71 -0.69 2.64; H21 -2.33 -1.60 2.14; H22 -2.62 -0.83 3.73; H23 -3.78 -0.57 2.38; N24 -1.94 0.50 2.20; C25 -2.48 1.68 2.90; H26 -2.36 1.58 3.99; H27 -1.98 2.59 2.56; H28 -3.56 1.79 2.69; Al(s) 1.04 1.68 0.19; Cu(s) 0.27 -0.73 -0.05; Al(s) -1.78 0.73 0.20"}, "run_times": ["a search for a fragment's poses with the learned potential PET-MAD (166 atoms): 2,840 s on 16 vCPUs (AMD EPYC).", "relaxations with a learned potential, and not DFT (166 atoms): 46 s on one shared H100.", "rev-vdW-DF2 relaxation of a slab, 5 runs (138 to 166 atoms): 83 to 716 s each on 16 vCPUs (AMD EPYC, Intel Xeon).", "rev-vdW-DF2 single point on a slab, with a search for lower electronic states, 2 runs (138 atoms): 58 to 892 s each on 16 vCPUs (AMD EPYC, Intel Xeon).", "r²SCAN+rVV10 single point on a slab, with a search for lower electronic states, 2 runs (138 to 166 atoms): 311 to 1,004 s each on 16 vCPUs (AMD EPYC, Intel Xeon).", "optB88-vdW single point on a slab, with a search for lower electronic states, 2 runs (138 to 166 atoms): 114 to 238 s each on 16 vCPUs (AMD EPYC, Intel Xeon).", "RPBE single point on a slab, with a search for lower electronic states, 2 runs (138 to 166 atoms): 166 to 217 s each on 16 vCPUs (Intel Xeon).", "a run of the DFT code that needed more memory (166 atoms): 2,268 s on 16 vCPUs (Intel Xeon).", "rev-vdW-DF2 single point on a slab, with a search for lower electronic states (166 atoms): 355 s on 32 vCPUs (AMD EPYC).", "rev-vdW-DF2 force constants of an adsorbate by finite differences in the DFT code, 5 runs (166 atoms): 1,018 to 2,380 s each on 16 vCPUs (AMD EPYC, Intel Xeon)."]}